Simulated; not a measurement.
{"formula": "Ba2CaCuSb2F14", "space_group": "C2/c", "property": "magnetic ground state among collinear orders", "method": {"name": "r²SCAN", "program": "dft", "known_error": "On insulators without a U in our tests, it told rightly whether a magnet has a net moment or is an antiferromagnet in 124 of 135, missed measured ordered moments by 0.4 μB on average, and gave an order to 9 of 22 that really have none. Its competing phases and elements may have used any of our builds. Put on one zero, their energies agreed within 0.13 meV per atom in nine of ten, but about one magnetic run in fifty ended in another state."}, "notes": ["The moments are spins alone, and a site's is that within a sphere whose radius is about 0.4 of its atom's shortest bond.", "A label such as F2 counts that element's sites, in the structure's order.", "The values with spin–orbit coupling rest on a further run, with no atom moved and the spins started along c. All the others leave it out.", "This is the lowest state found from 11 collinear starts."], "caution": "Some of these results are doubtful; see the notes after them.", "structure": {"cell": {"a": 14.301, "b": 5.304, "c": 16.402, "beta": 93.95}, "sites": [["Ba", "8f", 0.1699, 0.4184, 0.1214], ["Ca", "4e", 0, 0.9442, 0.25], ["Cu", "4a", 0, 0, 0], ["Sb", "8f", 0.1249, 0.4517, 0.3754], ["F", "8f", 0.0063, 0.3976, 0.6666], ["F", "8f", 0.0236, 0.0967, 0.1133], ["F", "8f", 0.0697, 0.2938, 0.5192], ["F", "8f", 0.1188, 0.2336, 0.2618], ["F", "8f", 0.1562, 0.2396, 0.954], ["F", "8f", 0.1552, 0.2786, 0.7938], ["F", "8f", 0.2268, 0.0828, 0.6267]], "relaxed_in": "r²SCAN", "starting_structure": "a calculated one from the Materials Project"}, "values": {"magnetic_order": "ferromagnetic", "kind_of_order_is_decided_in_this_method": false, "net_moment_μB_per_formula_unit": 1.0, "magnetisation_T": 0.038, "site_moments_μB": {"Cu": 0.76, "F2": 0.06, "F3": 0.06}, "with_spin_orbit": {"sizes_of_spin_moments_μB": {"Cu": 0.75}, "net_spin_moment_μB_per_formula_unit": 1.0}, "without_it_on_the_same_k_points": {"sizes_of_spin_moments_μB": {"Cu": 0.76}, "net_spin_moment_μB_per_formula_unit": 1.0}}, "ground_state": {"method": "r²SCAN", "program": "dft", "energy_above_hull_meV_per_atom": 68}, "notes_on_the_results": {"notes": ["The lowest orders that were compared lie within 1 meV per magnetic atom of each other, so in this method the crystal would order only below about 10 K, if at all, unless other pairs of spins couple more strongly.", "The crystal's relaxation moved far from the starting structure.", "The magnetic order is undecided, since the lowest states are too close to rank with confidence. One of them has opposed spins and no net moment, and the values are for another.", "Without a U, the gap in r²SCAN of a compound with moments on an open d shell can be several times too narrow."]}}